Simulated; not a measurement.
{"formula": "FeGe", "space_group": "P6/mmm", "property": "relaxed structure and ground state", "method": {"name": "r²SCANh", "program": "dft", "in_general": "The crystal is relaxed with density functional theory in a plane-wave PAW code, using r²SCANh, a hybrid of r²SCAN with a tenth of exact exchange, with spin. DFT starts from a learned potential's guess (PET-MAD or PET-OMat) where that lies near the starting structure, and from the starting structure too where the guess goes far. A few collinear magnetic orders are tried wherever a moment survives, and the relaxation keeps the starting symmetry unless such an order lowers it. All this is at 0 K, for perfectly ordered crystals, without zero-point energy, spin–orbit coupling, a Hubbard U or long-range dispersion forces. Here r²SCAN relaxes each crystal first and searches its magnetic orders. r²SCANh then relaxes it again on a coarser k-mesh, and its energy is corrected to the usual mesh by the change that r²SCAN shows between the two. That leaves an error of about 2 meV per atom in an insulator, and up to 20 in a metal. Where both functionals give a crystal no moments and a gap of over 0.15 eV, and r²SCAN shows that the coarser mesh displaces its structure, that is corrected in the same way.", "caveats": ["In a magnetic alloy or element, r²SCANh has several states of the d orbitals, and one of lower symmetry may lie below this one. In our tests in HSE06 one did in four of eight such metals, by 0.04 to 0.21 eV per atom. Opposed spins can themselves lower the symmetry and reach such a state, so the difference between the two orders may be off by as much."]}, "notes": ["In a magnetic alloy or element, r²SCANh has several states of the d orbitals, and one of lower symmetry may lie below this one. In our tests in HSE06 one did in four of eight such metals, by 0.04 to 0.21 eV per atom. Opposed spins can themselves lower the symmetry and reach such a state, so the difference between the two orders may be off by as much.", "r²SCANh began from r²SCAN's result, and ran on a coarser k-mesh. Its energy is corrected to the usual mesh by the change that r²SCAN shows between the two, which in a metal leaves it uncertain by 5 to 20 meV per atom."], "values": {"volume_Å3_per_atom": 15.28, "density_g_per_cm3": 6.98, "formation_energy_eV_per_atom": 0.05, "band_gap_eV": 0.0, "magnetic_order": "ferromagnetic", "net_spin_moment_μB_per_formula_unit": 2.59, "largest_atomic_spin_moment_μB": 2.8}, "structure": {"cell": {"a": 5.032, "c": 4.18}, "sites": [["Fe", "3f", 0.5, 0, 0], ["Ge", "1a", 0, 0, 0], ["Ge", "2d", "1/3", "2/3", 0.5]], "relaxed_in": "r²SCANh", "starting_structure": "a calculated one from the Materials Project", "before_relaxation": {"space_group": "P6/mmm", "cell": {"a": 4.998, "c": 4.116}, "sites": [["Fe", "3f", 0.5, 0, 0], ["Ge", "1a", 0, 0, 0], ["Ge", "2d", "1/3", "2/3", 0.5]]}}, "notes_on_the_results": {"notes": ["Relaxed FeGe: space group P6/mmm, 6 atoms in the primitive cell, 15.28 Å³ per atom, 6.98 g/cm³", "Neighbours: Fe has 4 Fe at 2.52 Å and 6 Ge (2 at 2.52 and 4 at 2.55 Å). Ge1 has 6 Fe at 2.52 Å. Ge2 has 6 Fe at 2.55 Å and 3 Ge at 2.91 Å.", "Formation energy: 0.050 eV per atom, from ferromagnetic bcc Fe (space group Im-3m) and Ge (space group Fd-3m).", "Magnetism: undecided, since r²SCANh can't rank its best parallel and opposed orders. The results here are for the one that is ferromagnetic, with a net moment of 2.59 μB per formula unit (μ₀M = 0.987 T). The moments within atomic spheres, whose radii are about 0.4 of each atom's shortest bond and so grow with it, are Fe 2.80, Ge1 −0.14, Ge2 −0.05 μB. r²SCAN searched the magnetic orders from nine collinear starts, and its best with opposed spins was then relaxed in r²SCANh too. In r²SCANh that lies 24 meV per Fe above parallel spins, give or take 40 on these k-meshes, which is too little to rank them. In r²SCAN itself, the best order with opposed spins lies 0.7 meV per Fe below parallel spins.", "r²SCAN had relaxed the crystal to 14.67 Å³ per atom.", "Band gap (r²SCANh): none, so it is a metal."]}, "run_times": {"this_calculation": ["r²SCAN single point, 15 runs: from 4 s (6 atoms, 441 k-points, light settings) to 26 s (12 atoms, 216 k-points, spin-polarised, light settings) on 4 vCPUs, summing to 3.0 min.", "r²SCAN single point, 4 runs (12 atoms, spin-polarised): from 8 s (600 k-points) to 11 s (240 k-points, light settings) on 16 vCPUs, summing to 37 s.", "r²SCAN relaxation, 3 runs (spin-polarised, 7 steps): from 10 s (6 atoms, 576 k-points) to 28 s (12 atoms, 256 k-points) on 16 vCPUs (AMD EPYC), summing to 53 s.", "r²SCAN relaxation, 2 runs (12 atoms, spin-polarised): 39 s (320 k-points, 6 steps) and 1.7 min (256 k-points, 7 steps) on 4 vCPUs (Intel Xeon).", "r²SCANh single point, 6 runs (spin-polarised): from 63 s (6 atoms, 150 k-points) to 3.0 min (12 atoms, 75 k-points) on 16 vCPUs (Intel Xeon), summing to 12 min.", "r²SCANh relaxation, 2 runs (spin-polarised): 5.5 min (12 atoms, 75 k-points, 4 steps) and 6.9 min (6 atoms, 150 k-points, 8 steps) on 16 vCPUs (AMD EPYC).", "Together these used 7.2 vCPU-hours."]}}